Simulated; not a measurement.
{"formula": "CuHgSeBr", "space_group": "Pmma", "property": "band gap under pressure", "method": {"name": "r²SCAN+rVV10, from cells of slightly less and more volume with the shape and atoms relaxed, at 0 K", "program": "dft", "known_error": "In our tests of r²SCAN on nine mostly stiff crystals without moments, the gap's dE/d ln V was on average 1.0 eV from the measured one and its dE/dP 7 meV per GPa, though a soft crystal's error per GPa can be many times that."}, "notes": ["The slopes leave out spin–orbit coupling, which can change them.", "The remaining notes are on the crystal's structure and ground state.", "r²SCAN binds monovalent Cu in halides too weakly against divalent Cu and the metal, by 0.3 to 0.5 eV for each Cu atom in our tests against measurement. So it makes the real CuCl, CuBr and CuI unstable, and halides with less Cu too stable.", "r²SCAN+rVV10 puts Cu's and Ag's filled d levels too high, so such a compound's gap is typically 0.6 to 1.1 eV too narrow, and can close."], "structure": {"cell": {"a": 9.883, "b": 4.264, "c": 9.631}, "sites": [["Cu", "4i", 0.1109, 0, 0.279], ["Hg", "2b", 0, 0.5, 0], ["Hg", "2f", 0.25, 0.5, 0.7152], ["Se", "4j", -0.004, 0.5, 0.7399], ["Br", "2e", 0.25, 0, 0.0486], ["Br", "2e", 0.25, 0, 0.4878]], "relaxed_in": "r²SCAN+rVV10", "starting_structure": "a measured one from the Crystallography Open Database"}, "values": {"gap_slope_with_pressure_meV_per_GPa": 65.1, "gap_slope_with_log_volume_eV": -2.38, "least_direct_gap_slope_with_log_volume_eV": -2.38, "hydrostatic_bulk_modulus_GPa": 36.6}, "ground_state": {"method": "r²SCAN+rVV10", "program": "dft", "energy_above_hull_meV_per_atom": 23, "band_gap_eV": 0.87, "band_gap_with_spin_orbit_eV": 0.88, "magnetic_order": "none"}, "notes_on_the_results": {"notes": ["With 2% less and more volume (steps of 0.02 in ln V), and the shape and atoms relaxed, the pressure changes by +0.77 and −0.70 GPa, which is a bulk modulus of 36.6 GPa. Each 1% of volume changes a by 0.32%, b by 0.15% and c by 0.53%.", "The r²SCAN+rVV10 gap changes by +48 meV when squeezed and by −47 meV when stretched, so dE/d ln V is −2.38 eV and dE/dP is 65.1 meV per GPa.", "The gap stays direct, so the least direct gap has nearly the same slope."]}, "run_times": {"this_property": ["r²SCAN+rVV10 relaxation in a fixed cell, 8 runs (16 atoms, 108 k-points): from 13 s (1 step) to 30 s (5 steps) on 16 vCPUs (AMD EPYC), summing to 2.9 min.", "r²SCAN+rVV10 single point with band energies, 3 runs (16 atoms, 72 k-points, bands at 72 k-points): 16 to 42 s each on 16 vCPUs, summing to 78 s.", "Together these used 67 vCPU-minutes."]}}